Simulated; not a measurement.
{"formula": "MnTaS4", "space_group": "P2/m", "property": "Bader charges", "method": {"name": "r²SCAN+rVV10, with Bader's analysis of the density", "program": "our DFT code", "known_error": "In our tests on over 100 crystals, our DFT code's and VASP's mean charges of an element differed by 0.01 e in the median, and by about 0.3 e at most, in perchlorates, where our DFT code's match a calculation with all the electrons."}, "notes": ["A Bader charge is not an oxidation state: in a salt it's usually smaller, and in an alloy it also counts how the atoms share the space.", "Our own script averages the atoms' charges, and gives any maximum of the density on a bond between two like atoms of a non-metal or metalloid to those atoms.", "Electrons between the atoms, as in an electride, count as an atom's unless the density has a maximum there.", "The values leave out spin–orbit coupling.", "The remaining notes are on the crystal's structure and ground state.", "Without a U, r²SCAN+rVV10 can turn an insulating sulfide or selenide with moments into a metal, as r²SCAN did GaV₄S₈ in our tests, though most such metals had no gap in HSE06 either.", "r²SCAN+rVV10 can give a metal moments that are too large, or that the real one lacks, and can choose the wrong order."], "values": {"mean_charges_e": {"Mn": 1.33, "Ta": 2.16, "S": -0.87}, "mean_basin_volumes_Å3": {"Mn": 9.5, "Ta": 11.8, "S": 24.2}}, "structure": {"cell": {"a": 5.943, "b": 3.448, "c": 5.755, "beta": 90}, "sites": [["Mn", "1a", 0, 0, 0], ["Ta", "1e", 0.5, 0.5, 0], ["S", "2m", 0.3263, 0, 0.752], ["S", "2n", 0.1675, 0.5, 0.2396]], "relaxed_in": "r²SCAN+rVV10", "starting_structure": "a calculated one from the Alexandria database"}, "ground_state": {"method": "r²SCAN+rVV10", "program": "our DFT code", "energy_above_hull_meV_per_atom": 27, "magnetic_order": "ferromagnetic"}, "run_times": {"this_property": ["Our DFT code, r²SCAN+rVV10 single point with Bader charges (6 atoms, 720 k-points, spin-polarised): 26 s on 16 vCPUs (AMD EPYC)."]}}